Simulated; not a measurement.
{"title": "A matched pair for the selective deposition of Ru: Ru(EtCp)₂, with SiMe₃(NMe₂) as the inhibitor, on Ru(0001) and on dried SiO₂", "precursor": "Ru(EtCp)₂ [bis(ethylcyclopentadienyl)ruthenium]", "inhibitor": "SiMe₃(NMe₂) [(dimethylamino)trimethylsilane]", "co-reactant": "H₂ [hydrogen]", "series": ["Selective deposition: Ru(EtCp)₂ [bis(ethylcyclopentadienyl)ruthenium], after SiMe₃(NMe₂) [(dimethylamino)trimethylsilane], on two surfaces. The first is bare Ru(0001), and the second is each member in turn"], "method": "Plane-wave PAW DFT, on periodic slabs. Learned potentials quenched any glass and proposed the poses and paths, and r²SCAN+rVV10 refined the lowest, so it gives the structures, bond lengths and charges. The other functionals' energies are single points on those structures, with hybrids only where the slab has a gap. A lower pose or path may exist, and only a few sorts of first reaction were searched. On a layer those were up to three sorts at what is left of the surface, and one attack on the inhibitor.", "known_errors": "Such calculations failed our test of whether they predict a measured selectivity. A kinetic rule, which we fixed beforehand, turned their energies into a call of growth on one surface, on the other, or with no selectivity. It was right for 22 of 50 published cases (44%), where always saying “no selectivity” is right for 25. Of the 25 selective cases it got 6 and had 3 backwards, and it called 9 of the other 25 selective. Where all the functionals agreed it was right for 19 of 38. On 24 further cases it got 11, as does that same guess. This tests the slabs, the energies and that rule together, and says nothing of any one energy's accuracy. The simpler comparisons of rates that are given here weren't tested themselves, and neither they nor the methods' agreement should be read as a forecast of whether or where a film grows. Each surface is one small, ideal patch, which is taken to stay as it is. A rate is that of the most reactive site that was found, however scarce, so a face with few such sites can seem as reactive as one with many. Steps, grain boundaries, dirt, later reactions, the precursor's decomposition in the gas and the growth of nuclei are left out, so a ratio of first steps' rates isn't a film's selectivity. This method's transition states missed our check against measurements: r²SCAN+rVV10 put 18 of 19, mostly of small molecules on silicon and metals, lower against the gas than experiments do, and was off by 0.38 eV on average (76% of their mean size, or 3.7 decades in a rate at 250 °C), and rev-vdW-DF2 by 0.30 eV (59%). A second check judged r²SCAN+rVV10's mean errors by pass marks that we fixed beforehand. Its measurements are mostly of small molecules, and its desorptions mostly of weakly bound ones, near 200 K. The 55 free-energy barriers to desorption from metals were 22% off, mostly too high, which passes, but is no better than guessing one value for all (rev-vdW-DF2 was 30% off, mostly too low, and misses). Without Au and Ag r²SCAN+rVV10's error is 32%, which would miss. The 31 on bare oxides and graphite were 18% off, which passes (rev-vdW-DF2 was 29% off, and misses). The 20 prefactors of desorption were 1.5 decades off, mostly too high, which only just passes, but is no better than guessing one value for all. The 16 free-energy barriers to a first reaction on metals were 26% off, mostly too low, which misses (rev-vdW-DF2 was 26% off, mostly too low, and misses). The 14 free-energy barriers to a layer's decomposition on metals were 51% off, mostly too high, which misses, and is no better than guessing one value for all (rev-vdW-DF2 was 50% off, and misses). The worst was four times too high, in a perfect layer that left its fragments no free site, and 3 more layers gave no value. The 10 chances that a precursor reacts at a collision were 4.2 decades off, too high in 8, which misses, and is no better than guessing one value for all (rev-vdW-DF2 was 4.0 decades off, too high in 8, and misses). About half of those references are our estimates from the dose that saturates a face, whereas the calculation is for its best site. The 12 chances that H₂ or CH₄ reacts at a collision with a metal were 1.6 decades off, too high in 12, which passes (rev-vdW-DF2 was 1.0 decades off, too high in 10, and passes). The 43 full layers' densities were 27% off, which misses. On metals the outcome was right for 42 of 43 molecules that react on heating, and 18 of 27 that leave whole, which misses. Another 5 of its slowest cases hadn't ended. No rate was checked for a precursor of Mo, Ru or Hf, on a native oxide, or for any precursor on a layer. The dried SiO₂ slab isn't in its lowest form. The values here count from the slab as it was prepared, unless they say otherwise. ", "definitions": "Energies are electronic ones, in eV, with no zero-point term. A binding energy, a top and a reaction energy count from the surface and the molecule apart, and are negative where they lie lower. A reaction's top is its highest saddle, or what stands in for one, and its products may lie higher still. Its barrier is that top above the whole molecule's bound state, as it's given. No barrier was searched between that state and the gas or a path's start, so the desorption barrier is taken as the binding's size. A reaction's values are those of the site where its path was followed, and its product may lie lower at another. A table of the fastest reaction's rates takes each method's own fastest at each temperature. But on a layer each reaction's way in from the gas was followed too, and gives the top where it's the harder step. A layer's loss counts from the intact layer, with any co-reactant apart. It's that of one of the better-held molecules, so a weaker one may go sooner, and the last ones later. A method that has no value for it is given r²SCAN+rVV10's in the fates. Those and the uptakes are a freshly dosed layer's, before any co-reactant. A star marks what is bound to the surface, and ·H a molecule or ligand that has taken up a hydrogen.", "rates": {"about": "Rates are by transition-state theory, from each named method's energies on r²SCAN+rVV10's structures, with a value for each temperature. The spread is the range of the methods' logarithms. rev-vdW-DF2 and optB88-vdW are close kin, so their agreement shows little. Gases are ideal, with their translation, rigid rotation, symmetry number and spin. Calculated vibrations are r²SCAN+rVV10's harmonic ones, of the whole molecule and of the surface's light atoms that it engages. A small imaginary one counts as real, and any under 50 cm⁻¹ is raised to that. Estimated vibrations come from a rule of ours, which turns a gas's rigid motions into soft vibrations and is fitted to calculated ones, so their prefactors are only typical ones. On 919 calculated states, most of them outside that fit, it misses the free energy's thermal part by 12% on average (about 13-fold in a rate at 280 °C), and by far more with bulky ligands, so it's shifted to match a like calculated state where there is one. For a bulky precursor that is bonded or reacting on an insulator's layer, that shift instead comes from fits of ours to how tightly its structure is held, made on about 4,000 calculated states. With each face left out in turn, they miss those states' thermal part by 5% on average (about threefold in a rate at 250 °C). They're less sure in the most crowded states, and at a top that is no saddle. On a conductor's layer the same fits are used, and are less sure, since they were made on insulators. They're corrected there by half of their mean miss on the clean face, for that precursor or else for others. Every site is taken to cover 0.2 nm², to match the calculated one, to ignore its neighbours and to trap each molecule that strikes it while it's empty. Desorption follows from that by detailed balance. “At once” marks a constant over kT/h, about 10¹³ s⁻¹, where this theory fails and no spread is given. A reaction's rate is how fast an unreacted site is converted for good, if that were its only reaction. A product can fall back until its by-product leaves, or until a further step uses it up, which is assumed to take a second. Only the time that a site spends unreacted is counted, so a rate can exceed that step's. A layer's group that leaves as a molecule counts as lost only once it's in the gas. An H atom that splits off an arriving molecule on a metal is assumed not to return. The rate includes the wait for a molecule, so it can't exceed the collisions, and methods that all reach that limit may still differ on the barrier. Tunnelling, other conformers and a weakly bound molecule's free gliding are left out, so the spread isn't the whole error. These are single steps on an ideal face, and not rates of growth.", "celsius": [150, 250, 350], "pressures_Pa": {"precursor": 10, "inhibitor": 100, "co-reactant": 100}}, "surfaces": {"Ru(0001)": {"is": "bare Ru(0001)", "work_function_eV": {"r²SCAN+rVV10": 5.15}}, "dried SiO₂": {"is": "dried amorphous SiO₂, with strained, exposed Si and 1.4 free OH per nm²", "note": "This is one patch of 1.5 nm² of one glass, whose sites differ from each other and from other patches'. It has strained small rings, and hollows about 5 Å deep. Its two silanols are a vicinal pair, with no hydrogen bond. One top Si is strongly flattened, and may be unusually reactive.", "slab's_band_edges_from_the_vacuum_eV": {"r²SCAN+rVV10": {"highest_filled": -8.0, "lowest_empty": -2.2}, "HSE06-D3(BJ)": {"highest_filled": -8.93, "lowest_empty": -2.02}}}}, "precursor_on_the_clean_surfaces": {"Ru(0001)": {"doubts": ["Some of these results are doubtful; see the notes after them."], "whole_molecule": {"shortest_distances_Å": {"its Ru to the face's Ru": 2.56, "its C to the face's Ru": 2.14}, "its_most_stretched_bond": "Ru–C, by 114%", "bader_charge_of_the_bound_molecule_e": -0.38, "binding_energy_eV": {"r²SCAN+rVV10": -3.15, "rev-vdW-DF2": -2.7, "optB88-vdW": -2.62, "spread": "0.53 eV (17%)"}, "vibrations": "calculated", "desorption": {"log10_prefactor_per_second_at_250_C": 18.1, "log10_rate_constant_per_second": {"r²SCAN+rVV10": [-20.3, -13.0, -8.0], "rev-vdW-DF2": [-15.0, -8.6, -4.3], "optB88-vdW": [-14.0, -7.9, -3.7], "spread": [6.3, 5.1, 4.3]}}}, "fastest_reaction_by_r²SCAN+rVV10_at_250_C": {"equation": "Ru(EtCp)₂ → C₁₄H₁₇Ru* + H*, by C–H scission", "doubts": ["Its top is the highest structure on the lowest way through all that DFT's search calculated, and may be no true saddle.", "Some of these results are doubtful; see the notes after them."], "sort": "scission of one of its C–H bonds", "lengths_at_its_top_Å": {"C–H, parting": 1.44}, "bader_charge_of_the_gas's_atoms_at_its_end_e": -0.59, "barrier_eV": {"r²SCAN+rVV10": 0.21, "rev-vdW-DF2": 0.18, "optB88-vdW": 0.22, "spread": "0.04 eV (19%)"}, "reaction_energy_eV": {"r²SCAN+rVV10": -3.94, "rev-vdW-DF2": -3.44, "optB88-vdW": -3.31, "spread": "0.63 eV (16%)"}, "vibrations": "calculated", "log10_prefactor_per_second_at_250_C": 13.0, "notes_on_the_results": {"doubts": ["An approximate top stands in for its transition state, so its rate is rough.", "On its path the molecule comes near its periodic image, so the values include that contact."]}}, "log10_rate_of_the_fastest_reaction_per_site_per_second": {"r²SCAN+rVV10": [4.2, 4.1, 4.1], "rev-vdW-DF2": [4.2, 4.1, 4.1], "optB88-vdW": [4.2, 4.1, 4.1], "spread": [0.0, 0.0, 0.0]}, "other_reactions": [{"equation": "Ru(EtCp)₂ → Ru(EtCp)* + EtCp*", "no_result": "DFT followed it, but its top, its product or its rate was unsound, so its values are left out. As calculated it wasn't clearly faster than those that are given, though it might be."}], "notes_on_the_results": {"doubts": ["The bound molecule comes within 2.3 Å of its periodic image, so its energy includes that contact.", "The bound molecule has a bond far longer than in the gas (Ru–C, by 114%), so it's only loosely called whole. Its binding, and the barriers that count from it, are those of a molecule that has already opened or partly come apart."]}}, "dried SiO₂": "It isn't given here."}, "inhibitor_on_the_clean_surfaces": {"Ru(0001)": {"whole_molecule": {"shortest_distances_Å": {"its N to the face's Ru": 2.35}, "its_most_stretched_bond": "Si–N, by 5%", "bader_charge_of_the_bound_molecule_e": 0.03, "binding_energy_eV": {"r²SCAN+rVV10": -1.45, "rev-vdW-DF2": -1.1, "optB88-vdW": -1.15, "spread": "0.35 eV (24%)"}, "vibrations": "calculated", "desorption": {"log10_rate_constant_per_second": {"r²SCAN+rVV10": [1.7, 5.0, 7.2], "rev-vdW-DF2": [5.9, 8.4, 10.0], "optB88-vdW": [5.3, 7.9, 9.6], "spread": [4.2, 3.4, 2.8]}}}, "fastest_reaction_by_r²SCAN+rVV10_at_250_C": {"equation": "SiMe₃(NMe₂) → C₅H₁₄NSi* + H*, by C–H scission", "doubts": ["Some of these results are doubtful; see the notes after them."], "sort": "scission of one of its C–H bonds", "lengths_at_its_top_Å": {"C–H, parting": 1.45}, "bader_charge_of_the_gas's_atoms_at_its_end_e": -0.6, "barrier_eV": {"r²SCAN+rVV10": 0.3, "rev-vdW-DF2": 0.34, "optB88-vdW": 0.47, "spread": "0.17 eV (57%)"}, "top_eV": {"r²SCAN+rVV10": -1.16, "rev-vdW-DF2": -0.77, "optB88-vdW": -0.69, "spread": "0.47 eV (41%)"}, "reaction_energy_eV": {"r²SCAN+rVV10": -2.25, "rev-vdW-DF2": -1.81, "optB88-vdW": -1.68, "spread": "0.57 eV (25%)"}, "vibrations": "calculated", "notes_on_the_results": {"doubts": ["Its reaction energy is that of a lower form of the product, to which no way was calculated."]}}, "log10_rate_of_the_fastest_reaction_per_site_per_second": {"r²SCAN+rVV10": [5.4, 5.3, 5.3], "rev-vdW-DF2": [5.4, 5.3, 5.1], "optB88-vdW": [5.4, 5.2, 4.7], "spread": [0.0, 0.1, 0.6]}, "other_reactions": [{"equation": "SiMe₃(NMe₂) → SiMe₃* + NMe₂*", "doubts": ["Some of these results are doubtful; see the notes after them."], "r²SCAN+rVV10": {"reaction_energy_eV": -2.14}, "notes_on_the_results": {"doubts": ["No path was found.", "On its path the molecule comes near its periodic image, so the values include that contact.", "Its reaction energy is that of a lower form of the product, to which no way was calculated."]}}]}, "dried SiO₂": {"cell": "1.45 nm², 95 atoms before the gas, 1×1 k-points and 540 eV", "whole_molecule": {"shortest_distances_Å": {"its N to the face's Si": 1.94}, "its_most_stretched_bond": "Si–N, by 7%", "bader_charge_of_the_bound_molecule_e": 0.08, "binding_energy_eV": {"rev-vdW-DF2": -1.71, "optB88-vdW": -1.95, "ωB97M-V": -1.93}, "vibrations": "calculated", "desorption": {"log10_rate_constant_per_second": {"rev-vdW-DF2": [1.4, 5.0, 7.3], "optB88-vdW": [-1.4, 2.7, 5.4], "HSE06-D3(BJ)": [-0.3, 6.2], "ωB97M-V": [-1.3, 2.8, 5.5]}}}, "fastest_reaction_by_r²SCAN+rVV10_at_250_C": {"equation": "SiMe₃(NMe₂) → SiMe₃* + NMe₂*, opening one of the face's Si–O bonds", "doubts": ["Some of these results are doubtful; see the notes after them."], "sort": "scission of its Si–NMe₂ bond", "lengths_at_its_top_Å": {"Si–N, parting": 2.02, "O–Si, parting": 2.57, "Si–O, forming": 2.04, "N–Si, forming": 1.81}, "bader_charge_of_the_gas's_atoms_at_its_end_e": 0.1, "barrier_eV": {"r²SCAN+rVV10": 0.89, "rev-vdW-DF2": 0.95, "optB88-vdW": 0.92, "HSE06-D3(BJ)": 0.88, "ωB97M-V": 0.89, "spread": "0.07 eV (8%)"}, "top_eV": {"r²SCAN+rVV10": -0.97, "rev-vdW-DF2": -0.76, "optB88-vdW": -1.03, "HSE06-D3(BJ)": -0.98, "ωB97M-V": -1.04, "spread": "0.28 eV (29%)"}, "reaction_energy_eV": {"r²SCAN+rVV10": -3.64, "rev-vdW-DF2": -3.23, "optB88-vdW": -3.58, "HSE06-D3(BJ)": -3.78, "ωB97M-V": -3.63, "spread": "0.55 eV (15%)"}, "vibrations": "calculated and estimated", "notes_on_the_results": {"doubts": ["Its top has no imaginary vibration among the atoms that were moved, so it's very flat, or needs more of the face to move.", "A path with a saddle 0.14 eV lower was passed over, for its poorer product or its other stages."]}}, "log10_rate_of_the_fastest_reaction_per_site_per_second": {"r²SCAN+rVV10": [4.0, 5.2, 5.3], "rev-vdW-DF2": [3.3, 5.0, 4.8], "optB88-vdW": [3.6, 5.2, 5.3], "HSE06-D3(BJ)": [4.1, 5.3, 5.3], "ωB97M-V": [3.9, 5.2, 5.3], "spread": [0.8, 0.3, 0.5]}, "other_reactions": [{"equation": "O–H* + SiMe₃(NMe₂) → O–SiMe₃* + HNMe₂", "r²SCAN+rVV10": {"reaction_energy_with_the_by_product_in_the_gas_eV": -1.03}}]}}, "inhibitor_layers": {"Ru(0001)": {"form": "a layer of SiC₅H₁₄N from SiMe₃(NMe₂), held by C–Ru and N–Ru bonds (SiMe₃(NMe₂) → SiC₅H₁₄N* + ½ H₂)", "molecules_in_the_cell": 3, "molecules_per_nm2": 1.9, "height_Å": 5.4, "bonds_to_the_face": {"C–Ru": {"for_each_molecule": 3.0, "mean_Å": 2.33}, "N–Ru": {"for_each_molecule": 1.0, "mean_Å": 2.34}}, "share_of_the_face_hidden_from_above": 0.8, "widest_opening_from_above_Å": 1.8, "widest_opening_with_one_missing_Å": 7.6, "energy_of_adding_the_first_eV": {"r²SCAN+rVV10": -1.65, "rev-vdW-DF2": -1.35, "optB88-vdW": -1.29, "spread": "0.36 eV (22%)"}, "loss_by_heat": {"equation": "C₅H₁₄NSi* → CH₂* + C₄H₁₂NSi*", "doubts": ["Only the scission of one of each molecule's Si–C bonds was searched. Its other bonds may part far sooner.", "Some of these results are doubtful; see the notes after them."], "top_eV": {"r²SCAN+rVV10": 0.25, "rev-vdW-DF2": 0.23, "optB88-vdW": 0.3, "spread": "0.07 eV (28%)"}, "reaction_energy_eV": {"r²SCAN+rVV10": -0.73, "rev-vdW-DF2": -0.68, "optB88-vdW": -0.59, "spread": "0.14 eV (19%)"}, "vibrations": "calculated and estimated", "log10_rate_of_crossing_its_top_per_molecule_per_second": {"r²SCAN+rVV10": [10.1, 10.6, 11.0], "rev-vdW-DF2": [10.3, 10.8, 11.1], "optB88-vdW": [9.4, 10.1, 10.5], "spread": [0.9, 0.7, 0.6]}, "notes_on_the_results": {"doubts": ["By r²SCAN+rVV10 at 250 °C its product mostly falls back, so its rate of crossing is an upper limit on its decomposing by this path.", "Another proposed path, which might be lower, came to nothing in DFT.", "In C₅H₁₄NSi* → CH₂* + C₄H₁₂NSi* nothing was followed to the gas. Its products were reached by no joined path, and may still lie far above their lowest places. So the molecule may decompose nearly as fast as it crosses that top.", "Its reaction energy is that of a lower form of the product, to which no way was calculated."]}}, "loss_by_H₂": {"equation": "C₅H₁₄NSi* + H₂ → SiMe₃(NMe₂) + H*", "doubts": ["Some of these results are doubtful; see the notes after them."], "top_eV": {"r²SCAN+rVV10": -0.13, "rev-vdW-DF2": 0.01, "optB88-vdW": 0.06, "spread": "0.19 eV (146%)"}, "reaction_energy_with_the_by_product_in_the_gas_eV": {"r²SCAN+rVV10": 0.61, "rev-vdW-DF2": 0.45, "optB88-vdW": 0.54, "spread": "0.16 eV (26%)"}, "vibrations": "calculated", "log10_rate_per_molecule_per_second": {"r²SCAN+rVV10": [-1.6, 2.5, 4.5], "rev-vdW-DF2": [1.6, 3.6, 3.9], "optB88-vdW": [2.0, 3.4, 3.5], "spread": [3.6, 1.1, 1.0]}, "notes_on_the_results": {"doubts": ["This is of H₂'s binding. The face has rearranged under the bound molecule, in that 2 of its Ru–C and 1 of its Ru–H bonds parted. The binding includes that, and no barrier to it was searched for.", "This is of H₂'s binding. The bound molecule has a bond far longer than in the gas (H–H, by 31%), so it's only loosely called whole.", "The layer is crowded, in that its weakest molecule gains 0.4 eV less than a lone one in r²SCAN+rVV10. Any one molecule's loss can relieve that, so a fast loss may only thin the layer."]}}}, "dried SiO₂": {"form": "a layer of SiC₃H₉ and C₂H₆N from SiMe₃(NMe₂), held by Si–O bonds, in which each molecule has opened one of the face's own bonds (SiMe₃(NMe₂) → SiC₃H₉* + C₂H₆N*)", "doubts": ["Some of these results are doubtful; see the notes after them."], "molecules_in_the_cell": 1, "molecules_per_nm2": 0.7, "height_Å": 3.1, "bonds_to_the_face_of_its_largest_fragment": {"Si–O": {"for_each_molecule": 1.0, "mean_Å": 1.65}}, "share_of_the_face_hidden_from_above": 0.36, "widest_opening_from_above_Å": 7.0, "face's_protons_left_in_the_cell": {"O–H": 2}, "energy_of_adding_the_first_eV": {"r²SCAN+rVV10": -3.64, "rev-vdW-DF2": -3.22, "optB88-vdW": -3.58, "HSE06-D3(BJ)": -3.79, "ωB97M-V": -3.63, "spread": "0.57 eV (16%)"}, "notes_on_the_results": {"doubts": ["The layer that we call full hides 36% of the face, not counting the face's own groups, and has an opening 7.0 Å wide. One more molecule can be added, and only our criterion on its energy stops the layer there."]}}}, "precursor_on_a_full_layer": {"Ru(0001)": {"note": "These take the layer as given, though r²SCAN+rVV10 doesn't show it to stay at 150 or 250 or 350 °C.", "cell": "1.57 nm², with 163 atoms in the slab and its layer, 2×2 k-points and a cutoff of 510 eV", "not_searched": ["The clean face's reaction Ru(EtCp)₂ → Ru(EtCp)* + EtCp* wasn't searched here."], "whole_molecule": {"shortest_distances_Å": {"its H to an inhibitor's H": 2.06}, "height_of_its_Ru_above_the_undisturbed_layer's_highest_heavy_atom_Å": 2.9, "bader_charge_of_the_bound_molecule_e": -0.01, "binding_energy_eV": {"r²SCAN+rVV10": -0.63, "rev-vdW-DF2": -0.56, "optB88-vdW": -0.82, "spread": "0.26 eV (41%)"}, "vibrations": "estimated", "desorption": {"log10_rate_constant_per_second": {"r²SCAN+rVV10": [12.0, "at once", "at once"], "rev-vdW-DF2": [12.8, "at once", "at once"], "optB88-vdW": [9.8, 11.4, 12.5], "spread": [3.0, null, null]}}}, "fastest_reaction_by_r²SCAN+rVV10_at_250_C": {"equation": "Ru(EtCp)₂ → C₁₄H₁₇Ru* + H*, by C–H scission", "doubts": ["Some of these results are doubtful; see the notes after them."], "sort": "scission of one of its C–H bonds", "lengths_at_its_top_Å": {"C–H, parting": 1.51}, "barrier_eV": {"r²SCAN+rVV10": 0.75, "rev-vdW-DF2": 0.95, "optB88-vdW": 0.91, "spread": "0.20 eV (27%)"}, "reaction_energy_eV": {"r²SCAN+rVV10": -0.47, "rev-vdW-DF2": -0.14, "optB88-vdW": -0.47, "spread": "0.33 eV (70%)"}, "vibrations": "estimated", "log10_prefactor_per_second_at_250_C": 12.6, "notes_on_the_results": {"doubts": ["By r²SCAN+rVV10 at 250 °C its H could return within a second, so its rate holds only if that H is carried off.", "The search moved inhibitors by up to 2.6 Å across the face, and the energies include that. No barrier to those moves was calculated, so the layer may block more than this shows."]}}, "log10_rate_of_the_fastest_reaction_per_site_per_second": {"r²SCAN+rVV10": [-1.5, -1.6, -1.6], "rev-vdW-DF2": [-4.8, -4.3, -3.8], "optB88-vdW": [-1.3, -1.4, -1.4], "spread": [3.5, 2.9, 2.4]}}}, "precursor_on_a_layer_with_one_molecule_missing": {"Ru(0001)": {"note": "These take the layer as given, though r²SCAN+rVV10 doesn't show it to stay at 150 or 250 or 350 °C.", "cell": "1.57 nm², with 142 atoms in the slab and its layer, 2×2 k-points and a cutoff of 510 eV", "not_searched": ["No further reaction was searched, since in the learned potential the precursor reacts freely with the face itself."], "whole_molecule": {"shortest_distances_Å": {"its H to the face's Ru": 1.79, "its Ru to the face's Ru": 2.47}, "height_of_its_Ru_above_the_undisturbed_layer's_highest_heavy_atom_Å": -2.6, "bader_charge_of_the_bound_molecule_e": -0.33, "binding_energy_eV": {"r²SCAN+rVV10": -0.91, "rev-vdW-DF2": -0.58, "optB88-vdW": -0.83, "spread": "0.33 eV (36%)"}, "vibrations": "estimated", "desorption": {"log10_prefactor_per_second_at_250_C": 18.0, "log10_rate_constant_per_second": {"r²SCAN+rVV10": [6.7, 8.9, 10.3], "rev-vdW-DF2": [10.6, 12.0, 13.0], "optB88-vdW": [7.6, 9.6, 10.9], "spread": [3.9, 3.1, 2.7]}}}, "fastest_reaction_by_r²SCAN+rVV10_at_250_C": {"equation": "Ru(EtCp)₂ → C₁₄H₁₇Ru* + H*, by C–H scission", "doubts": ["Some of these results are doubtful; see the notes after them."], "sort": "scission of one of its C–H bonds", "lengths_at_its_top_Å": {"C–H, parting": 1.4}, "barrier_eV": "Its top lies below the bound state that is given.", "top_eV": {"r²SCAN+rVV10": -1.06, "rev-vdW-DF2": -0.71, "optB88-vdW": -0.91, "spread": "0.35 eV (33%)"}, "reaction_energy_eV": {"r²SCAN+rVV10": -1.36, "rev-vdW-DF2": -0.99, "optB88-vdW": -1.31, "spread": "0.37 eV (27%)"}, "vibrations": "estimated", "notes_on_the_results": {"doubts": ["By r²SCAN+rVV10 at 250 °C its H could return within a second, so its rate holds only if that H is carried off.", "Its saddle wasn't followed down to the reactants and the products."]}}, "log10_rate_of_the_fastest_reaction_per_site_per_second": {"r²SCAN+rVV10": [4.2, 4.1, 4.1], "rev-vdW-DF2": [4.2, 4.1, 4.1], "optB88-vdW": [4.2, 4.1, 4.1], "spread": [0.0, 0.0, 0.0]}}, "dried SiO₂": "The cell holds one molecule, so this is the clean surface."}, "comparison": {"about": "These are calculated steps on ideal slabs, and no forecast of whether or where a film grows, even where the methods agree. A rule that we built on such steps called 22 of 50 published cases of selective deposition rightly (44%), where always saying “no selectivity” gets 25. What follows comes from the same states as the rates above. The precursor's uptake is how often an empty site gains it for at least a second. Where the bound molecule stays that long, every collision is assumed to count, less any that a calculated saddle before that state turns back. Otherwise it's the collisions times the chance of its likeliest reaction that leaves its central atom there. It has a range where a product can fall back or carry that atom off, or where the whole molecule, if it ignored its neighbours, would fill most sites but leaves within a second, as the further step that uses that state up takes a second or no time. Where r²SCAN+rVV10 has a by-product leave within that second, its calculated exit is the further step, and gives no range. By our own criterion the inhibitor stays where a lone molecule takes the layer's form within 100 s at 100 Pa, and then can't return to the gas within a second. A form that loses an H to a metal, or an acidic one to a bare metallic nitride's N or a metal's adsorbed O (whose hop to the metal is assumed), stays instead unless it's over 0.2 eV uphill in free energy, with that H adsorbed or gone as H₂ at 0.1 Pa, and always where we lack the H's energy. The layer is then taken to be complete, unless heat removes one of its molecules, or takes one over the top of a scission on a metal (other than a β hydrogen's), within a second, which may only thin it, and the precursor then has no rate. Nor has it where a form that wouldn't last crosses such a top, or loses one of two fragments other than H, sooner than it returns to the gas. Otherwise, where no form stays the surface is taken to be clean, though a few molecules may still break there, and where only another form does, whose layer wasn't calculated, the precursor has no rate. A layer is full by our own cut-off on what a further molecule gains, and a missing molecule's site is as it was before the inhibitor came. Further bonds, cross-links and reactions of a molecule's leftover ligands are left out, and only a few sorts of loss were searched. A form that has given off a by-product is assumed not to return, though on a hydroxylated oxide it might, by taking a neighbouring OH's proton.", "the_inhibitor's_fate": {"Ru(0001)": {"note": "These leave out a possible way of decomposing, which wasn't searched.", "r²SCAN+rVV10": ["thins or decomposes", "thins or decomposes", "thins or decomposes"], "rev-vdW-DF2": ["thins or decomposes", "thins or decomposes", "thins or decomposes"], "optB88-vdW": ["thins or decomposes", "thins or decomposes", "thins or decomposes"]}, "dried SiO₂": {"note": "These leave out its decomposition, which has no calculated rate.", "r²SCAN+rVV10": ["stays", "stays", "stays"], "rev-vdW-DF2": ["stays", "stays", "stays"], "optB88-vdW": ["stays", "stays", "stays"], "HSE06-D3(BJ)": ["stays", "stays", "stays"], "ωB97M-V": ["stays", "stays", "stays"]}}, "at_250_C": {"the inhibitor": "By r²SCAN+rVV10, on Ru(0001) the inhibitor thins or decomposes, and on dried SiO₂ it stays. On Ru(0001) heat breaks up a better-held molecule of the layer in very roughly 10^-11 s (C₅H₁₄NSi* → CH₂* + C₄H₁₂NSi*, -0.7 eV), though its fragments may rejoin. What that leaves can differ from the calculated gap. On Ru(0001) H₂ removes a better-held molecule of the layer in about 10^-3 s (C₅H₁₄NSi* + H₂ → SiMe₃(NMe₂) + H*, +0.6 eV), which may only thin it, as it's crowded. What that leaves can differ from the calculated gap. On dried SiO₂ one more molecule would still lower the free energy, by about 0.2 eV, so a real layer may be denser, and may block better. On dried SiO₂ the layer that we call full hides only 36% of the face, not counting any groups of the face's own. On dried SiO₂ no rate is given for the layer's loss by heat or H₂."}}, "run_times": {"about": "Measured hours of all the calculations that this pair draws on, most of which other records share. A card is a GPU.", "programs": ["dft", "dft", "PET-MAD-S 1.6.0", "dft-python", "simple-dftd3 1.7"], "r²SCAN+rVV10": {"core_hours": 2010.57, "card_hours": 0.26}, "rev-vdW-DF2": {"core_hours": 174.81}, "optB88-vdW": {"core_hours": 168.63}, "HSE06-D3(BJ)": {"core_hours": 39.38, "card_hours": 0.01}, "ωB97M-V": {"core_hours": 71.36, "card_hours": 0.02}, "searches, and other runs": {"core_hours": 573.69, "card_hours": 0.16}}}